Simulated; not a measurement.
{"formula": "KNbO(P2O7)", "space_group": "P2_1/c", "property": "effective masses", "method": {"name": "r²SCAN without spin–orbit coupling or phonons, as the bare bands' conductivity masses, averaged over each edge's carriers at 300 K", "program": "The DFT code and BoltzTraP2 26.3.1"}, "notes": ["A carrier's mass is the harmonic mean over directions.", "The distance to the next band is the least at one k-point, among the states within 0.1 eV of the edge.", "Values are capped at 50 mₑ. A heavier mass is only rough, and the interpolation's noise can make it far too light.", "Coordinates of k are in the reciprocal axes of the conventional cell.", "The remaining notes are on the crystal's structure and ground state.", "A real form can lie above another if it is made at high pressure or temperature. DFT can also misrank two forms, as r²SCAN puts rutile above anatase, and hcp Co above bcc.", "In a wide-gap oxide of Ti, V, Nb, Ta, Mo or W, the gap in r²SCAN is typically 0 to 15% below the measured edge of absorption, by our tests."], "caution": "Some of these results are doubtful; see the notes after them.", "structure": {"cell": {"a": 5.174, "b": 11.831, "c": 12.78, "beta": 113.04}, "sites": [["K", "4e", 0.1742, 0.1351, 0.4447], ["Nb", "4e", 0.4124, 0.1229, 0.1701], ["P", "4e", 0.1086, 0.6898, 0.8506], ["P", "4e", 0.1131, 0.0626, 0.8637], ["O", "4e", 0.0611, 0.1724, 0.7848], ["O", "4e", 0.0636, 0.2186, 0.1203], ["O", "4e", 0.1344, 0.5835, 0.9145], ["O", "4e", 0.177, 0.517, 0.6543], ["O", "4e", 0.2622, 0.5239, 0.3179], ["O", "4e", 0.2805, 0.1046, 0.9806], ["O", "4e", 0.3903, 0.7411, 0.8622], ["O", "4e", 0.4833, 0.6443, 0.186]], "relaxed_in": "r²SCAN", "starting_structure": "a measured one from the Crystallography Open Database"}, "values": {"electron_mass_mₑ": 3.3, "electron_masses_by_direction_mₑ": {"along a": 1.1, "along b": "over 50", "normal to the ab plane": "over 50"}, "electron_density_of_states_mass_mₑ": 9.9, "effective_density_of_conduction_states_at_300_K_per_cm3": 7.8e+20, "conduction_bottom_at": "Γ", "distance_to_the_next_conduction_band_eV": 0.0, "hole_mass_mₑ": 17, "hole_masses_by_direction_mₑ": {"at 6° from a": 8.2, "along b": 31, "at 6° from the normal to the ab plane": 39}, "hole_density_of_states_mass_mₑ": 16, "effective_density_of_valence_states_at_300_K_per_cm3": 1.6e+21, "valence_top_at": "near k = (0.17, 0, −0.3)", "distance_to_the_next_valence_band_eV": 0.0}, "ground_state": {"method": "r²SCAN", "program": "dft", "energy_above_hull_meV_per_atom": 8, "magnetic_order": "none"}, "notes_on_the_results": {"notes": ["Electrons, whose edge lies at Γ: 1.11 mₑ along a, 52 along b and 760 normal to the ab plane, with a harmonic mean of 3.26. Their density-of-states mass, with all bands and valleys, is 9.88 mₑ. Two bands meet at the edge, to within 5 meV.", "The valence band comes within 0.02 eV of its top at Γ too.", "A check of the slopes at some points suggests that the interpolation makes the holes about 10% too heavy.", "The remaining notes are on the crystal's structure and ground state.", "The crystal lies 8 meV per atom above another structure of this formula, one from OQMD in space group C2/m."], "on_the_method": {"known_error": "We have no test on bands as narrow as its electrons' and holes', whose masses depend strongly on the functional, and whose real carriers often hop as small polarons."}}, "run_times": {"this_property": ["r²SCAN single point with band energies, 6 runs (48 atoms, 12 k-points): from 12 s (bands at 2 k-points) to 3.1 min (bands at 320 k-points) on 16 vCPUs (AMD EPYC), summing to 8.9 min.", "BoltzTraP2, band interpolation and Boltzmann transport (48 atoms, 18 bands, 247 irreducible k-points): 5 s on 4 vCPUs (AMD EPYC).", "Together these used 2.4 vCPU-hours."]}}